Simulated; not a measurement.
{"series": "Displacing Al, bonded to 6 O, in Al2O3 (corundum structure)", "what_changes": "the kick's direction (indexed in hexagonal axes)", "about": "These values are gathered from the members' own records, and the series may have further members that aren't given here. A pair of members is compared in the methods that have both. The methods disagree on it if two put it in opposite orders, each by more than any stated margin, and it's otherwise too close to tell if one is within that margin. Signs are counted likewise. A percentage is null where the mean size is within the margin. Agreement between methods doesn't show that they're right.", "quantities": [{"quantity": "the threshold displacement energy for any lasting damage, in eV", "methods_and_checks": ["Molecular dynamics in r²SCAN, in VASP, from rest, in cells of about 140 to 200 atoms. The damage may be among any of the crystal's elements, and not only the struck one. In oxides this method missed its check against measurements. It sets r²SCAN's least threshold for a vacancy and an interstitial, over 10 to 16 directions, against one study's least threshold for each atom, as measured by irradiation with electrons: Al in Al2O3, 16.4 against 18 eV (−9%, Radiation Effects 74, 181 (1983)); O in Al2O3, 21.6 against 76 eV (−72%, Radiation Effects 74, 181 (1983)); O in MgO, 19.7 against 49 eV (−60%, J. Chem. Phys. 90, 807 (1989)). Other measurements for O in Al2O3 run from 40 to 90 eV. The median error is 60%, against a pass mark of 25%. Of the 3 pairs whose measured values differ by a factor of 1.5 or more, 3 are in the right order, against a mark of 80%, and the error in their log ratios is 81% of those ratios' size, against a mark of 50%. That is 3 of the 6 atoms that were planned, and the rest were left out for their cost and their little use in chips. Our damage may be among any element and has to last only a picosecond or less, whereas a measurement is put down to one element, and sees only defects that last far longer. The cause of the miss isn't known. These lowest pairs were each run for 0.5 ps at about 280 K and at 890 K. That of O in Al2O3 healed in one of its two runs, but the next lowest, at 23.7 eV, lasted, as did the other two."], "members": [{"member": "about 3° off [0 0 0 1], 46° from pointing at a bonded neighbour", "note": "This direction was run again in a cell of the same size but another shape. The first, which other directions use, repeats along c after only four Al atoms, and kicks near c slid that whole endless column, which passed for damage. At 27.1 eV an atom ends 0.77 bonds from its own site, close to where that site would count as empty or not, so the threshold for a vacancy may rest on our choice of that limit. At 29.7 eV an atom ends 0.77 bonds from its own site, close to where that site would count as empty or not, so the threshold for a vacancy may rest on our choice of that limit. At 35.7 eV an atom ends 0.77 bonds from its own site, close to where that site would count as empty or not, so the threshold for a vacancy may rest on our choice of that limit. At 39.1 eV an atom ends 0.77 bonds from its own site, close to where that site would count as empty or not, so the threshold for a vacancy may rest on our choice of that limit. At 42.8 eV an atom ends 0.85 bonds from its own site, close to where that site would count as empty or not, so the threshold for a vacancy may rest on our choice of that limit.", "r²SCAN": 26.0}, {"member": "about 3° off [0 0 0 −1], 61° from pointing at a bonded neighbour", "note": "This direction was run again in a cell of the same size but another shape. The first, which other directions use, repeats along c after only four Al atoms, and kicks near c slid that whole endless column, which passed for damage. In this direction the damage was watched three times as long as in others, since that of one kick had healed, or seemed to change, after the usual time. At 17.2 eV an atom ends 0.76 bonds from its own site, close to where that site would count as empty or not, so the threshold for a vacancy may rest on our choice of that limit. At 20.6 eV an atom ends 0.75 bonds from its own site, close to where that site would count as empty or not, so the threshold for a vacancy may rest on our choice of that limit. At 24.8 eV an atom ends 0.76 bonds from its own site, close to where that site would count as empty or not, so the threshold for a vacancy may rest on our choice of that limit. At 56.3 eV an atom ends 0.76 bonds from its own site, close to where that site would count as empty or not, so the threshold for a vacancy may rest on our choice of that limit. At 61.6 eV one of the 3 sites that count as empty has its own atom only 0.86 bonds away, so there may be one vacancy fewer.", "r²SCAN": 16.4}, {"member": "about 3° off [1 1 −2 0], 29° from pointing at a bonded neighbour", "r²SCAN": 41.0}, {"member": "about 3° off [1 0 −1 0], 37° from pointing at a bonded neighbour", "r²SCAN": 84.8}, {"member": "about 3° off the line of one of its bonds, towards that neighbour, 3° from pointing at a bonded neighbour", "note": "The site that is emptied is one of O.", "r²SCAN": 37.4}, {"member": "about 3° off the line of one of its bonds, away from that neighbour, 14° from pointing at a bonded neighbour", "note": "The site that is emptied is one of O.", "r²SCAN": 28.4}, {"member": "random direction 1, along [0.57 0.43 −1 −0.31], 3° from pointing at a bonded neighbour", "note": "The site that is emptied is one of O.", "r²SCAN": 37.4}, {"member": "random direction 2, along [1 −0.81 −0.19 −0.49], 39° from pointing at a bonded neighbour", "note": "At 56.3 eV one of the 2 sites that count as empty has its own atom only 0.86 bonds away, so there may be one vacancy fewer.", "r²SCAN": 53.8}, {"member": "random direction 3, along [0.22 −0.47 0.25 1], 41° from pointing at a bonded neighbour", "note": "This direction was run again in a cell of the same size but another shape. The first, which other directions use, repeats along c after only four Al atoms, and kicks near c slid that whole endless column, which passed for damage. At 39.1 eV an atom ends 0.85 bonds from its own site, close to where that site would count as empty or not, so the threshold for a vacancy may rest on our choice of that limit. ", "r²SCAN": 37.4}, {"member": "random direction 4, along [0.05 0.95 −1 −0.04], 38° from pointing at a bonded neighbour", "r²SCAN": 16.4}, {"member": "random direction 5, along [1 −0.1 −0.9 0.02], 42° from pointing at a bonded neighbour", "note": "At 88.7 eV one of the 2 sites that count as empty has its own atom only 0.85 bonds away, so there may be one vacancy fewer.", "r²SCAN": 84.8}, {"member": "random direction 6, along [1 −0.12 −0.88 −0.05], 38° from pointing at a bonded neighbour", "note": "The site that is emptied is one of O.", "r²SCAN": 77.5}]}, {"quantity": "the threshold displacement energy for a vacancy and an interstitial, in eV", "methods_and_checks": ["Molecular dynamics in r²SCAN, in VASP, from rest, in cells of about 140 to 200 atoms. The damage may be among any of the crystal's elements, and not only the struck one. In oxides this method missed its check against measurements. It sets r²SCAN's least threshold for a vacancy and an interstitial, over 10 to 16 directions, against one study's least threshold for each atom, as measured by irradiation with electrons: Al in Al2O3, 16.4 against 18 eV (−9%, Radiation Effects 74, 181 (1983)); O in Al2O3, 21.6 against 76 eV (−72%, Radiation Effects 74, 181 (1983)); O in MgO, 19.7 against 49 eV (−60%, J. Chem. Phys. 90, 807 (1989)). Other measurements for O in Al2O3 run from 40 to 90 eV. The median error is 60%, against a pass mark of 25%. Of the 3 pairs whose measured values differ by a factor of 1.5 or more, 3 are in the right order, against a mark of 80%, and the error in their log ratios is 81% of those ratios' size, against a mark of 50%. That is 3 of the 6 atoms that were planned, and the rest were left out for their cost and their little use in chips. Our damage may be among any element and has to last only a picosecond or less, whereas a measurement is put down to one element, and sees only defects that last far longer. The cause of the miss isn't known. These lowest pairs were each run for 0.5 ps at about 280 K and at 890 K. That of O in Al2O3 healed in one of its two runs, but the next lowest, at 23.7 eV, lasted, as did the other two."], "members": [{"member": "about 3° off [0 0 0 1], 46° from pointing at a bonded neighbour", "note": "This direction was run again in a cell of the same size but another shape. The first, which other directions use, repeats along c after only four Al atoms, and kicks near c slid that whole endless column, which passed for damage. At 27.1 eV an atom ends 0.77 bonds from its own site, close to where that site would count as empty or not, so the threshold for a vacancy may rest on our choice of that limit. At 29.7 eV an atom ends 0.77 bonds from its own site, close to where that site would count as empty or not, so the threshold for a vacancy may rest on our choice of that limit. At 35.7 eV an atom ends 0.77 bonds from its own site, close to where that site would count as empty or not, so the threshold for a vacancy may rest on our choice of that limit. At 39.1 eV an atom ends 0.77 bonds from its own site, close to where that site would count as empty or not, so the threshold for a vacancy may rest on our choice of that limit. At 42.8 eV an atom ends 0.85 bonds from its own site, close to where that site would count as empty or not, so the threshold for a vacancy may rest on our choice of that limit.", "r²SCAN": 41.0}, {"member": "about 3° off [0 0 0 −1], 61° from pointing at a bonded neighbour", "note": "This direction was run again in a cell of the same size but another shape. The first, which other directions use, repeats along c after only four Al atoms, and kicks near c slid that whole endless column, which passed for damage. In this direction the damage was watched three times as long as in others, since that of one kick had healed, or seemed to change, after the usual time. At 17.2 eV an atom ends 0.76 bonds from its own site, close to where that site would count as empty or not, so the threshold for a vacancy may rest on our choice of that limit. At 20.6 eV an atom ends 0.75 bonds from its own site, close to where that site would count as empty or not, so the threshold for a vacancy may rest on our choice of that limit. At 24.8 eV an atom ends 0.76 bonds from its own site, close to where that site would count as empty or not, so the threshold for a vacancy may rest on our choice of that limit. At 56.3 eV an atom ends 0.76 bonds from its own site, close to where that site would count as empty or not, so the threshold for a vacancy may rest on our choice of that limit. At 61.6 eV one of the 3 sites that count as empty has its own atom only 0.86 bonds away, so there may be one vacancy fewer.", "r²SCAN": 59.0}, {"member": "about 3° off [1 1 −2 0], 29° from pointing at a bonded neighbour", "r²SCAN": 41.0}, {"member": "about 3° off [1 0 −1 0], 37° from pointing at a bonded neighbour", "r²SCAN": 84.8}, {"member": "about 3° off the line of one of its bonds, towards that neighbour, 3° from pointing at a bonded neighbour", "note": "The site that is emptied is one of O.", "r²SCAN": 37.4}, {"member": "about 3° off the line of one of its bonds, away from that neighbour, 14° from pointing at a bonded neighbour", "note": "The site that is emptied is one of O.", "r²SCAN": 28.4}, {"member": "random direction 1, along [0.57 0.43 −1 −0.31], 3° from pointing at a bonded neighbour", "note": "The site that is emptied is one of O.", "r²SCAN": 37.4}, {"member": "random direction 2, along [1 −0.81 −0.19 −0.49], 39° from pointing at a bonded neighbour", "note": "At 56.3 eV one of the 2 sites that count as empty has its own atom only 0.86 bonds away, so there may be one vacancy fewer.", "r²SCAN": 53.8}, {"member": "random direction 3, along [0.22 −0.47 0.25 1], 41° from pointing at a bonded neighbour", "note": "This direction was run again in a cell of the same size but another shape. The first, which other directions use, repeats along c after only four Al atoms, and kicks near c slid that whole endless column, which passed for damage. At 39.1 eV an atom ends 0.85 bonds from its own site, close to where that site would count as empty or not, so the threshold for a vacancy may rest on our choice of that limit. ", "r²SCAN": 37.4}, {"member": "random direction 4, along [0.05 0.95 −1 −0.04], 38° from pointing at a bonded neighbour", "r²SCAN": 16.4}, {"member": "random direction 5, along [1 −0.1 −0.9 0.02], 42° from pointing at a bonded neighbour", "note": "At 88.7 eV one of the 2 sites that count as empty has its own atom only 0.85 bonds away, so there may be one vacancy fewer.", "r²SCAN": 84.8}, {"member": "random direction 6, along [1 −0.12 −0.88 −0.05], 38° from pointing at a bonded neighbour", "note": "The site that is emptied is one of O.", "r²SCAN": 77.5}]}, {"quantity": "the energy stored in the relaxed damage that the weakest damaging kick leaves, in eV", "methods_and_checks": ["Single points in VASP, without spin, on the damage that r²SCAN's molecular dynamics left, relaxed in r²SCAN. The members' damage may be of different kinds. These energies haven't been checked against measurements."], "members": [{"member": "about 3° off [0 0 0 1], 46° from pointing at a bonded neighbour", "note": "This direction was run again in a cell of the same size but another shape. The first, which other directions use, repeats along c after only four Al atoms, and kicks near c slid that whole endless column, which passed for damage. At 27.1 eV an atom ends 0.77 bonds from its own site, close to where that site would count as empty or not, so the threshold for a vacancy may rest on our choice of that limit. At 29.7 eV an atom ends 0.77 bonds from its own site, close to where that site would count as empty or not, so the threshold for a vacancy may rest on our choice of that limit. At 35.7 eV an atom ends 0.77 bonds from its own site, close to where that site would count as empty or not, so the threshold for a vacancy may rest on our choice of that limit. At 39.1 eV an atom ends 0.77 bonds from its own site, close to where that site would count as empty or not, so the threshold for a vacancy may rest on our choice of that limit. At 42.8 eV an atom ends 0.85 bonds from its own site, close to where that site would count as empty or not, so the threshold for a vacancy may rest on our choice of that limit.", "r²SCAN": 2.3, "PBEsol": 2.27, "RPBE": 2.31, "HSE06": 2.22}, {"member": "about 3° off [0 0 0 −1], 61° from pointing at a bonded neighbour", "note": "This direction was run again in a cell of the same size but another shape. The first, which other directions use, repeats along c after only four Al atoms, and kicks near c slid that whole endless column, which passed for damage. In this direction the damage was watched three times as long as in others, since that of one kick had healed, or seemed to change, after the usual time. At 17.2 eV an atom ends 0.76 bonds from its own site, close to where that site would count as empty or not, so the threshold for a vacancy may rest on our choice of that limit. At 20.6 eV an atom ends 0.75 bonds from its own site, close to where that site would count as empty or not, so the threshold for a vacancy may rest on our choice of that limit. At 24.8 eV an atom ends 0.76 bonds from its own site, close to where that site would count as empty or not, so the threshold for a vacancy may rest on our choice of that limit. At 56.3 eV an atom ends 0.76 bonds from its own site, close to where that site would count as empty or not, so the threshold for a vacancy may rest on our choice of that limit. At 61.6 eV one of the 3 sites that count as empty has its own atom only 0.86 bonds away, so there may be one vacancy fewer.", "r²SCAN": 2.31, "PBEsol": 2.28, "RPBE": 2.32, "HSE06": 2.23}, {"member": "about 3° off [1 1 −2 0], 29° from pointing at a bonded neighbour", "r²SCAN": 6.0, "PBEsol": 5.91, "RPBE": 6.06, "HSE06": 5.82}, {"member": "about 3° off [1 0 −1 0], 37° from pointing at a bonded neighbour", "r²SCAN": 7.78, "PBEsol": 7.68, "RPBE": 7.86, "HSE06": 7.54}, {"member": "about 3° off the line of one of its bonds, towards that neighbour, 3° from pointing at a bonded neighbour", "note": "The site that is emptied is one of O.", "r²SCAN": 11.47, "PBEsol": 10.62, "RPBE": 10.92, "HSE06": 11.25}, {"member": "about 3° off the line of one of its bonds, away from that neighbour, 14° from pointing at a bonded neighbour", "note": "The site that is emptied is one of O.", "r²SCAN": 11.45, "PBEsol": 10.6, "RPBE": 10.89, "HSE06": 11.23}, {"member": "random direction 1, along [0.57 0.43 −1 −0.31], 3° from pointing at a bonded neighbour", "note": "The site that is emptied is one of O.", "r²SCAN": 11.44, "PBEsol": 10.6, "RPBE": 10.9, "HSE06": 11.22}, {"member": "random direction 2, along [1 −0.81 −0.19 −0.49], 39° from pointing at a bonded neighbour", "note": "At 56.3 eV one of the 2 sites that count as empty has its own atom only 0.86 bonds away, so there may be one vacancy fewer.", "r²SCAN": 7.36, "PBEsol": 7.32, "RPBE": 7.52, "HSE06": 7.14}, {"member": "random direction 3, along [0.22 −0.47 0.25 1], 41° from pointing at a bonded neighbour", "note": "This direction was run again in a cell of the same size but another shape. The first, which other directions use, repeats along c after only four Al atoms, and kicks near c slid that whole endless column, which passed for damage. At 39.1 eV an atom ends 0.85 bonds from its own site, close to where that site would count as empty or not, so the threshold for a vacancy may rest on our choice of that limit. ", "r²SCAN": 3.71, "PBEsol": 3.7, "RPBE": 3.76, "HSE06": 3.57}, {"member": "random direction 4, along [0.05 0.95 −1 −0.04], 38° from pointing at a bonded neighbour", "r²SCAN": 6.0, "PBEsol": 5.91, "RPBE": 6.06, "HSE06": 5.82}, {"member": "random direction 5, along [1 −0.1 −0.9 0.02], 42° from pointing at a bonded neighbour", "note": "At 88.7 eV one of the 2 sites that count as empty has its own atom only 0.85 bonds away, so there may be one vacancy fewer.", "r²SCAN": 7.36, "PBEsol": 7.32, "RPBE": 7.52, "HSE06": 7.15}, {"member": "random direction 6, along [1 −0.12 −0.88 −0.05], 38° from pointing at a bonded neighbour", "note": "The site that is emptied is one of O.", "r²SCAN": 11.68, "PBEsol": 10.88, "RPBE": 11.25, "HSE06": 11.42}], "agreement": {"margin": 0.2, "all methods": {"on_each_member's_sign": {"agree": 12, "disagree": 0}, "on_each_pair's_order": {"agree": 57, "disagree": 0, "too_close_to_tell": 9}}, "PBEsol against r²SCAN": {"on_each_member's_sign": {"agree": 12, "disagree": 0}, "on_each_pair's_order": {"agree": 60, "disagree": 0, "too_close_to_tell": 6}, "mean_difference": -0.314, "mean_absolute_difference_as_percent_of_the_mean_size": 4.2, "mean_absolute_difference_in_changes_between_members_as_percent_of_their_mean_size": 9.6}, "RPBE against r²SCAN": {"on_each_member's_sign": {"agree": 12, "disagree": 0}, "on_each_pair's_order": {"agree": 60, "disagree": 0, "too_close_to_tell": 6}, "mean_difference": -0.124, "mean_absolute_difference_as_percent_of_the_mean_size": 3.0, "mean_absolute_difference_in_changes_between_members_as_percent_of_their_mean_size": 7.8}, "HSE06 against r²SCAN": {"on_each_member's_sign": {"agree": 12, "disagree": 0}, "on_each_pair's_order": {"agree": 57, "disagree": 0, "too_close_to_tell": 9}, "mean_difference": -0.187, "mean_absolute_difference_as_percent_of_the_mean_size": 2.5, "mean_absolute_difference_in_changes_between_members_as_percent_of_their_mean_size": 1.6}}}]}